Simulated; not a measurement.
{"material": "amorphous H₃₇B₃₆Si₂₇ at 2.069 g/cm³", "family": "covalent amorphous films", "design": {"base": "B", "second": "H", "second_percent": 37, "third": "Si", "third_percent": 27, "fourth": null, "fourth_percent": 0, "packing": 100}, "nominal_atomic_percent": {"B": 36.0, "H": 37.0, "Si": 27.0}, "method": "One cell of this glass, which learned potentials quenched from the melt and DFT then relaxed. One cell's values scatter about the glass's. Springs hindered gas molecules from forming while it was hot, and where there is Si they also hinder any O from bonding to C or H. The density is an input. So fast a quench leaves far more dangling bonds than a real film has, and the composition may really crystallise or unmix. VASP then calculated the cells in r²SCAN+rVV10 at one k-point, without spin. A cell counts as relaxed if no force is over 0.15 eV/Å. A learned potential proposes how the ions follow a strain or a field, and directions in which it slides are pinned. That can leave one cell's modulus a fifth too high. The moduli are Voigt's averages, an upper bound. Neighbours are counted within 0.4 Å of the sum of their covalent radii but not across four-membered rings, and their means are over the atoms other than hydrogen. The mean bond length averages each kind of bond's median, and leaves out bonds to hydrogen. The formation energy is from the elements' crystals and molecules, whose runs had their own cutoff and k-meshes, with no correction. The electrons' responses are plain r²SCAN's. The spectrum is of independent electrons on a finer mesh, with the empty bands raised by HSE06's shift. The index is at 633 nm, from ε∞ in a finite field, with that spectrum's dispersion. A defect's absorption can pull a cell's index below √ε∞.", "check_against_measurements": {"summary": "Against measurements on deposited films, at their measured densities, this method's mean error, and its root-mean-square error in a change, were: Young's modulus 15% high and 31% (9 cases, and 4 with no value); index 31% high and 76% (10 cases, and 7 with no value); dielectric constant κ 4% low and 23% (13 cases, and 1 with no value). Over amorphous materials of all sorts, they were 1% high and 2% for 50 bond lengths, and 1% high and 13% for 53 coordination numbers. The index did no better than predicting no change. No formation energy or thermal conductivity was compared.", "properties": {"Young's modulus": {"bar": "missed, with an error in a change of 31%, against a bar of 22% and 143% for predicting no change", "least_change_taken_as_resolved": "37%"}, "dielectric constant κ": {"bar": "missed, with an error in a change of 23%, against a bar of 15% and 40% for predicting no change", "least_change_taken_as_resolved": "27%"}, "mean bond length": {"bar": "missed, with an error in a change of 2.7% among films, against a bar of 2% and 22% for predicting no change", "least_change_taken_as_resolved": "4%"}, "mean coordination number": {"bar": "missed, with an error in a change of 13% (15% among films), against a bar of 10% and 69% for predicting no change", "least_change_taken_as_resolved": "17%"}}, "failed": {"refractive index": "an error in a change of 76%, against a bar of 3.5% and 18% for predicting no change"}}, "atoms_in_the_cell": {"B": 49, "H": 51, "Si": 37}, "density_g_per_cm3": 2.069, "youngs_modulus_gpa": 101.905, "mean_coordination": 5.302, "mean_bond_length_angstrom": 1.968, "formation_energy_ev_per_atom": 0.119, "pressure_gpa": 7.405, "bulk_modulus_gpa": 81.978, "shear_modulus_gpa": 39.412, "hse06_gap_between_levels_at_gamma_ev": 0.619, "failures": ["It gave no response to a field. Its ε∞ was very uneven or far too large, as a level in the gap can make it, and is left out."], "structure_from_the_learned_potential": {"cubic_cell_side_angstrom": 10.915, "positions_angstrom": {"B": [[7.304, 9.876, 8.966], [8.146, 4.588, 3.078], [8.786, 6.134, 2.525], [10.166, 5.006, 2.885], [5.983, 9.454, 7.978], [5.855, 0.131, 8.942], [9.676, 2.968, 4.976], [2.395, 7.294, 2.722], [1.711, 8.917, 2.458], [10.856, 5.666, 4.619], [7.951, 1.207, 7.173], [3.296, 3.465, 4.395], [4.097, 7.393, 2.348], [8.096, 6.621, 5.169], [8.599, 7.405, 3.697], [7.633, 0.618, 8.999], [6.319, 1.956, 6.648], [8.711, 4.087, 5.915], [3.565, 7.452, 4.015], [1.737, 6.396, 7.52], [5.105, 1.32, 7.716], [8.53, 10.571, 7.926], [7.532, 9.289, 7.339], [10.409, 4.312, 5.729], [10.158, 6.742, 3.343], [9.739, 7.122, 4.974], [4.183, 10.124, 3.186], [10.865, 3.898, 4.117], [3.585, 9.108, 4.487], [8.127, 3.421, 4.394], [6.959, 0.696, 5.666], [4.467, 9.035, 1.81], [2.465, 10.046, 3.567], [7.534, 4.966, 4.901], [6.641, 1.785, 8.318], [9.439, 5.708, 5.912], [6.278, 10.025, 6.225], [9.451, 3.386, 3.288], [4.91, 10.58, 7.409], [2.671, 2.914, 5.908], [3.659, 4.306, 5.714], [2.997, 9.97, 1.921], [6.595, 6.989, 10.827], [8.08, 10.503, 6.284], [4.862, 8.517, 3.447], [2.95, 8.311, 1.393], [2.068, 8.391, 4.081], [5.302, 0.689, 6.094], [7.462, 6.128, 3.613]], "H": [[8.261, 3.837, 6.982], [3.8, 6.619, 4.819], [7.185, 0.869, 4.528], [4.75, 4.722, 5.883], [8.252, 8.479, 3.375], [6.448, 4.827, 5.386], [3.081, 1.917, 6.38], [7.464, 4.167, 2.157], [4.804, 0.207, 3.356], [8.894, 1.907, 7.116], [7.24, 2.664, 4.3], [9.664, 0.005, 8.413], [6.36, 6.346, 3.275], [8.91, 10.163, 5.518], [1.579, 6.816, 6.414], [5.411, 7.287, 6.144], [4.159, 1.934, 8.067], [5.246, 9.25, 0.955], [3.782, 9.285, 5.708], [6.001, 9.252, 5.385], [0.609, 9.123, 2.07], [6.225, 3.056, 6.254], [6.777, 2.841, 8.833], [4.508, 0.829, 5.24], [7.97, 8.162, 7.175], [1.125, 1.185, 7.381], [9.901, 9.489, 3.657], [7.115, 9.99, 3.139], [3.099, 4.798, 4.582], [6.831, 10.146, 0.754], [5.281, 0.087, 9.985], [1.821, 6.279, 2.502], [5.482, 8.415, 8.257], [5.723, 4.531, 3.499], [0.161, 4.134, 6.69], [4.696, 6.445, 1.96], [10.811, 4.907, 1.883], [9.955, 1.902, 5.376], [2.74, 10.836, 1.151], [2.843, 10.797, 8.938], [8.971, 0.721, 4.016], [1.252, 8.231, 4.918], [0.003, 7.379, 2.745], [1.48, 3.012, 5.955], [9.501, 2.588, 2.401], [1.061, 5.991, 4.794], [8.61, 6.348, 1.378], [6.297, 7.082, 1.058], [10.206, 8.016, 5.597], [5.976, 8.365, 3.778], [9.593, 6.024, 7.12]], "Si": [[1.26, 0.527, 4.266], [0.057, 7.067, 0.046], [2.54, 1.111, 9.769], [10.713, 9.789, 8.018], [4.504, 4.634, 8.654], [2.585, 4.588, 7.394], [10.86, 6.181, 8.318], [9.747, 7.989, 9.065], [1.219, 10.86, 6.527], [10.012, 5.012, 10.097], [2.107, 8.065, 10.548], [4.848, 3.409, 3.226], [7.272, 10.872, 1.976], [10.339, 2.752, 9.536], [3.873, 4.181, 1.281], [8.552, 1.595, 10.445], [3.159, 9.72, 7.214], [9.639, 8.923, 0.537], [0.552, 1.304, 0.156], [1.399, 4.272, 10.724], [4.995, 6.875, 9.51], [7.761, 8.457, 10.235], [7.166, 3.233, 0.46], [1.562, 2.784, 3.802], [10.117, 0.012, 3.457], [6.604, 5.421, 8.247], [5.102, 3.329, 10.395], [2.972, 7.704, 8.424], [7.651, 5.333, 10.364], [9.497, 0.226, 1.233], [3.286, 5.706, 10.624], [6.793, 6.957, 6.557], [1.617, 2.956, 8.774], [1.93, 2.712, 1.505], [0.583, 9.91, 10.217], [5.878, 1.8, 1.918], [3.923, 1.696, 0.581]]}}, "structure_relaxed_by_dft": {"cubic_cell_side_angstrom": 10.915, "positions_angstrom": {"B": [[7.409, 9.888, 8.969], [8.135, 4.623, 3.085], [8.755, 6.177, 2.525], [10.107, 5.027, 2.889], [6.117, 9.458, 7.899], [5.943, 0.148, 8.87], [9.641, 2.976, 4.988], [2.362, 7.289, 2.752], [1.72, 8.931, 2.513], [10.816, 5.68, 4.596], [8.062, 1.239, 7.2], [3.187, 3.476, 4.363], [4.078, 7.357, 2.403], [8.066, 6.711, 5.167], [8.576, 7.466, 3.687], [7.686, 0.662, 9.017], [6.394, 2.007, 6.622], [8.689, 4.086, 5.943], [3.522, 7.4, 4.062], [1.776, 6.368, 7.484], [5.198, 1.349, 7.628], [8.632, 10.602, 7.973], [7.744, 9.302, 7.367], [10.385, 4.337, 5.733], [10.132, 6.777, 3.34], [9.724, 7.164, 4.983], [4.216, 10.074, 3.284], [10.815, 3.91, 4.116], [3.588, 9.054, 4.572], [8.073, 3.447, 4.424], [7.092, 0.709, 5.637], [4.491, 9.001, 1.897], [2.487, 10.031, 3.652], [7.587, 5.037, 4.928], [6.738, 1.812, 8.294], [9.378, 5.727, 5.898], [6.45, 10.028, 6.201], [9.393, 3.398, 3.303], [5.048, 10.577, 7.333], [2.572, 2.875, 5.901], [3.539, 4.27, 5.693], [3.035, 9.957, 2.015], [6.464, 6.961, 10.837], [8.22, 10.591, 6.3], [4.86, 8.446, 3.525], [2.962, 8.315, 1.454], [2.048, 8.376, 4.139], [5.414, 0.761, 6.032], [7.448, 6.166, 3.614]], "H": [[8.242, 3.876, 7.023], [3.701, 6.525, 4.837], [7.323, 0.872, 4.49], [4.567, 4.798, 5.918], [8.246, 8.541, 3.335], [6.436, 4.912, 5.453], [3.04, 1.888, 6.362], [7.372, 4.225, 2.242], [4.869, 0.133, 3.456], [8.997, 1.964, 7.194], [7.152, 2.73, 4.31], [9.77, 0.122, 8.404], [6.322, 6.337, 3.314], [9.108, 10.267, 5.58], [1.673, 6.749, 6.353], [5.2, 6.949, 5.951], [4.245, 1.965, 7.972], [5.295, 9.217, 1.064], [3.911, 9.15, 5.767], [6.2, 9.245, 5.362], [0.63, 9.17, 2.103], [6.289, 3.118, 6.244], [6.853, 2.892, 8.784], [4.603, 0.932, 5.192], [8.197, 8.224, 7.171], [1.157, 1.201, 7.399], [9.975, 9.384, 3.744], [7.013, 9.883, 2.935], [2.964, 4.768, 4.551], [6.66, 10.39, 0.556], [5.325, 0.097, 9.892], [1.763, 6.283, 2.509], [5.622, 8.384, 8.129], [5.642, 4.601, 3.563], [0.143, 4.202, 6.707], [4.657, 6.404, 1.992], [10.75, 4.912, 1.885], [9.929, 1.897, 5.367], [2.767, 10.847, 1.259], [3.395, 0.034, 8.678], [8.99, 0.69, 3.974], [1.209, 8.228, 4.963], [10.913, 7.407, 2.749], [1.381, 2.935, 5.959], [9.418, 2.598, 2.415], [1.022, 6.005, 4.79], [8.564, 6.363, 1.369], [6.272, 7.205, 1.071], [10.221, 8.021, 5.642], [5.969, 8.272, 3.869], [9.474, 6.056, 7.111]], "Si": [[1.255, 0.511, 4.286], [0.084, 7.129, 10.902], [2.663, 0.878, 9.7], [10.832, 9.853, 8.198], [4.374, 4.565, 8.758], [2.506, 4.471, 7.464], [10.85, 6.229, 8.236], [9.71, 8.013, 9.004], [1.238, 10.857, 6.561], [10.018, 5.066, 10.05], [2.182, 8.035, 10.601], [4.756, 3.492, 3.236], [7.122, 10.89, 1.87], [10.264, 2.782, 9.415], [3.904, 4.165, 1.18], [8.54, 1.651, 10.502], [3.236, 9.774, 7.212], [9.546, 8.777, 0.53], [0.143, 1.353, 0.268], [1.412, 4.211, 10.651], [5.025, 6.899, 9.367], [7.702, 8.369, 10.211], [7.056, 3.219, 0.496], [1.477, 2.765, 3.747], [10.12, 10.817, 3.498], [6.48, 5.354, 8.287], [5.058, 3.137, 10.346], [2.968, 7.741, 8.413], [7.576, 5.332, 10.386], [9.384, 0.047, 1.287], [3.211, 5.743, 10.61], [6.538, 6.475, 6.34], [1.598, 2.771, 8.817], [1.769, 2.679, 1.441], [0.983, 10.282, 10.247], [5.789, 1.856, 1.994], [3.782, 1.611, 0.694]]}}, "run_times": ["melt and quenches on learned NEPs in LAMMPS, and an anneal on PET-MAD-S 1.6, 6 runs (134 to 137 atoms): 7,861 to 13,500 s each on 4 vCPUs (AMD EPYC).", "r²SCAN+rVV10 relaxation in VASP, 6 runs (134 to 137 atoms): 554 to 1,018 s each on 16 vCPUs (AMD EPYC, Intel Xeon).", "r²SCAN response to a field in VASP, 4 runs (134 to 137 atoms): 583 to 1,069 s each on 16 vCPUs (AMD EPYC, Intel Xeon).", "r²SCAN+rVV10 force constants in VASP, 3 runs (134 to 137 atoms): 417 to 792 s each on 16 vCPUs (AMD EPYC, Intel Xeon).", "r²SCAN+rVV10 elastic constants in VASP, 5 runs (134 to 137 atoms): 686 to 1,205 s each on 16 vCPUs (AMD EPYC, Intel Xeon).", "HSE06 levels in VASP, 4 runs (134 to 137 atoms): 51 to 103 s each on 16 vCPUs (AMD EPYC, Intel Xeon).", "r²SCAN optical spectrum in VASP, 4 runs (134 to 137 atoms): 234 to 413 s each on 16 vCPUs (AMD EPYC, Intel Xeon).", "r²SCAN+rVV10 force constants in VASP, with no result: 781 s on 16 vCPUs (AMD EPYC).", "r²SCAN+rVV10 elastic constants in VASP, with no result: 372 s on 16 vCPUs (AMD EPYC)."]}